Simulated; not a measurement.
{"formula": "YPt", "space_group": "Pnma", "property": "surface energy and work function", "of": {"face": "(0 0 1)", "termination": "YPt, with YPt at 1.14 Å beneath it as cut"}, "method": {"name": "r²SCAN on a slab", "program": "dft", "known_error": "In our r²SCAN tests, work functions were 0.2 eV too low on average and up to 0.7 (37 faces of 16 crystals), and five elements' mean surface energies within 21% of measurement; compounds' are untested."}, "notes": ["The surface stress is rough: in our test on one face of a metal, it went from 0.8 to 1.9 N/m with the mesh and the thickness.", "The cut breaks 18.9 Y–Pt (2.88 to 3.03 Å), 12.6 Y–Y (3.70 Å) and 6.3 Pt–Pt (2.88 Å) bonds per nm², for the two new faces together.", "The slab is bare and stoichiometric. A learned potential (PET-OMat) chose its cut and starting positions, from which r²SCAN relaxed it. A reconstruction may have been missed, and no other thickness was tried.", "The values leave out spin–orbit coupling."], "values": {"surface_energy_J_per_m2": 1.3, "work_function_eV": 3.18, "tensile_surface_stress_averaged_over_directions_N_per_m": 1.6, "outer_atoms_move_out_from_slab_middle_A": {"Pt": -0.18, "Y": -0.13}}, "structure": {"cell": {"a": 7.079, "b": 4.489, "c": 5.555}, "sites": [["Y", "4c", 0.1823, 0.25, 0.1405], ["Pt", "4c", 0.0433, 0.25, 0.6535]], "relaxed_in": "r²SCAN", "starting_structure": "a calculated one from the Materials Project", "slab": {"atoms": 24, "thickness_A": 16.7, "surface_cell": {"a": 4.49, "b": 7.08, "gamma": 90.0}}}, "ground_state": {"method": "r²SCAN", "program": "dft", "energy_above_hull_meV_per_atom": 0, "magnetic_order": "none"}, "run_times": {"this_property": ["The learned potential PET-OMat, first guess at the structure, which DFT may not use (8 atoms): 8 s on 4 vCPUs (Intel Xeon).", "The learned potential PET-OMat, screening and relaxations of candidate slabs, 3 runs (at most 112 atoms): from 33 s (1 face) to 2.3 min (13 faces) on 16 vCPUs (AMD EPYC), summing to 3.5 min.", "r²SCAN relaxation in a fixed cell, 4 runs (cell with vacuum): from 19 s (16 atoms, 63 k-points, 5 steps) to 40 s (32 atoms, 28 k-points, 4 steps) on 16 vCPUs (AMD EPYC), summing to 2.2 min.", "r²SCAN single point, 7 runs: from 14 s (8 atoms, 1,300 k-points) to 48 s (24 atoms, 104 k-points, cell with vacuum) on 16 vCPUs (AMD EPYC), summing to 3.6 min.", "Together these used 2.5 vCPU-hours.", "These runs were for 4 cuts of its faces together."]}}